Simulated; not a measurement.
{"formula": "BaMg2ZnSe4", "space_group": "Cmcm", "property": "electric field gradients and quadrupole couplings", "method": {"name": "r²SCAN+rVV10", "program": "dft", "known_error": "In our tests on 74 crystals, 83 quadrupole couplings of various elements lay typically 10% from the measured ones, and within 25% four times in five, though small ones can be far off."}, "notes": ["The gradients are for atoms at rest. Vzz is the tensor's principal value of largest size. A coupling is the size of eQVzz/h, for the isotope's tabulated quadrupole moment Q (Stone, IAEA, INDC(NDS)-0833, 2021). A site's number counts its element's sites in the structure's order.", "The remaining notes are on the crystal's structure and ground state.", "The gap in r²SCAN+rVV10 is typically 20 to 30% too narrow, by our tests."], "caution": "Some of these results are doubtful; see the notes after them.", "values": {"sites": {"Ba": {"Vzz_1e21_V_per_m2": 0.31, "asymmetry": 0.49, "isotope": "137Ba", "quadrupole_coupling_size_MHz": 1.76, "highest_NQR_line_MHz": 0.914}, "Mg": {"Vzz_1e21_V_per_m2": 0.8, "asymmetry": 0.22, "isotope": "25Mg", "quadrupole_coupling_size_MHz": 3.86, "highest_NQR_line_MHz": 1.15}, "Zn": {"Vzz_1e21_V_per_m2": -0.94, "asymmetry": 0.4, "Vzz_axis": "along c", "isotope": "67Zn", "quadrupole_coupling_size_MHz": 2.77, "highest_NQR_line_MHz": 0.808}, "Se1": {"Vzz_1e21_V_per_m2": -7.3, "asymmetry": 0.95}, "Se2": {"Vzz_1e21_V_per_m2": 10.3, "asymmetry": 0.36}, "Se3": {"Vzz_1e21_V_per_m2": 11.9, "asymmetry": 0.02}}}, "structure": {"cell": {"a": 4.03, "b": 13.692, "c": 13.946}, "sites": [["Ba", "4c", 0, 0.122, 0.25], ["Mg", "8f", 0, 0.3749, 0.0509], ["Zn", "4c", 0, 0.8417, 0.25], ["Se", "4a", 0, 0, 0], ["Se", "4c", 0, 0.441, 0.25], ["Se", "8f", 0, 0.2565, 0.6074]], "relaxed_in": "r²SCAN+rVV10", "starting_structure": "a calculated one from the Alexandria database"}, "ground_state": {"method": "r²SCAN+rVV10", "program": "dft", "energy_above_hull_meV_per_atom": 77, "magnetic_order": "none"}, "notes_on_the_results": {"notes": ["Where the asymmetry is near 1, Vzz's sign and axis say little."]}, "run_times": {"this_property": ["r²SCAN+rVV10 single point with electric field gradients (16 atoms, 96 k-points): 45 s on 4 vCPUs (AMD EPYC)."]}}